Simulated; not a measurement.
{"formula": "PbErInCl6", "space_group": "P-31c", "property": "electric field gradients and quadrupole couplings", "method": {"name": "r²SCAN+rVV10", "program": "our DFT code", "known_error": "In our tests on 74 crystals, 83 quadrupole couplings of various elements lay typically 10% from the measured ones, and within 25% four times in five, though small ones can be far off."}, "notes": ["The gradients are for atoms at rest. Vzz is the tensor's principal value of largest size. A coupling is the size of eQVzz/h, for the isotope's tabulated quadrupole moment Q (Stone, IAEA, INDC(NDS)-0833, 2021).", "Spin–orbit coupling is left out, which can move the gradients at and beside Pb and In. In our tests it moved some heavy elements' by next to nothing, and Bi's in Bi₂Se₃ by over half.", "We haven't compared a gradient at Pb with measurement, so the known error doesn't cover it.", "Any hyperfine field from the 4f moments of Er is left out.", "The remaining notes are on the crystal's structure and ground state.", "Er is calculated as trivalent, with its 4f electrons held in the core, so their moment and levels are left out. Its PAW file is pslibrary's, regenerated with an added f projector that was set by agreement with VASP.", "The gap in r²SCAN+rVV10 is usually too narrow, but the 4f levels that are left out, above all Pr's and Tb's, can really lie inside a wide gap, and make the real one narrower still.", "With spin–orbit coupling a gap in r²SCAN+rVV10 is usually too narrow, so it needn't be nearer the real one than the gap without.", "The ground state's values with spin–orbit coupling are our DFT code's without it, plus the changes that VASP finds in r²SCAN, since our DFT code can't add it with our PAW files that hold 4f electrons in the core."], "caution": "The crystal's structure or ground state is in some doubt; see the notes after the results.", "structure": {"cell": {"a": 7.247, "c": 12.549}, "sites": [["Pb", "2c", "1/3", "2/3", 0.25], ["Er", "2d", "2/3", "1/3", 0.25], ["In", "2b", 0, 0, 0], ["Cl", "12i", 0.0285, 0.3831, 0.6301]], "relaxed_in": "r²SCAN+rVV10", "starting_structure": "a calculated one from the Alexandria database"}, "values": {"sites": {"Pb": {"Vzz_1e21_V_per_m2": 6.01, "asymmetry": 0.0}, "Er": {"Vzz_1e21_V_per_m2": null}, "In": {"Vzz_1e21_V_per_m2": 0.94, "asymmetry": 0.0, "isotope": "115In", "quadrupole_coupling_size_MHz": 17.6, "highest_NQR_line_MHz": 2.94}, "Cl": {"Vzz_1e21_V_per_m2": -4.98, "asymmetry": 0.25, "Vzz_axis": "at 81° to its shortest bond (to Er)", "isotope": "35Cl", "quadrupole_coupling_size_MHz": 9.83, "highest_NQR_line_MHz": 4.97}}}, "ground_state": {"method": "r²SCAN+rVV10", "program": "our DFT code", "energy_above_hull_meV_per_atom": 51, "magnetic_order_without_4f_moments": "none"}, "notes_on_the_results": {"notes": ["In 10²¹ V/m², Vzz comes out as +0.76 (asymmetry 0.00) at Er. That isn't given as a value, since the 4f electrons are frozen as a round shell, which leaves out their own gradient.", "By Löwdin's projections, Cl's p orbital along the axis of Vzz holds 1.89 electrons, and the two across it 1.78 each on average. These counts move charge from anions to cations, so they compare only between sites with like neighbours, and to about 0.03 electron. In our tests an imbalance of under 0.2 electron followed the gradient poorly.", "The remaining notes are on the crystal's structure and ground state.", "The ground state's band edges weren't searched for again with spin–orbit coupling, so its gap with that may be too wide."]}, "run_times": {"this_property": ["Our DFT code, r²SCAN+rVV10 single point with electric field gradients (18 atoms, 75 k-points): 14 s on 16 vCPUs (Intel Xeon).", "Our DFT code, r²SCAN+rVV10 single point (18 atoms, 75 k-points): 17 s on 16 vCPUs (Intel Xeon).", "Together these used 8.3 vCPU-minutes."]}}